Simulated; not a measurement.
{"formula": "Pb2MnV2O8(OH)", "space_group": "P2_1/m", "property": "orbital make-up of the electronic states", "method": {"name": "r²SCAN+U (U = 1.7 eV on Mn and 1 eV on V), with Löwdin's projections of the states", "program": "our DFT code", "known_error": "In our tests on eleven compounds of Cr to Ni, VASP's U, which acts on other orbitals than our DFT code's, gave the d states 1 to 9 points more of the valence edge, in one made the lowest empty state another band's, and moved the d states' centre up by up to 0.4 eV and the anion's p down by up to 0.6 in the five where those were compared, while another choice of orbitals often changes a share by 10 to 60% of itself."}, "notes": ["Our DFT code projects the states on free atoms' orbitals, made orthogonal by Löwdin's method, and our own script averages over energy, so counts and shares are approximate.", "A shell's centre is the mean energy of the middle 80% of its filled states, over all its element's atoms, and its marks are the means around their 10% and 90% points. Its count includes its share of the bonds, so a formally empty shell has one too.", "What a shell has below the lowest energy that is counted, as in the 2s bands of N, O and F, is left out, so its count can be short.", "Energies are from the valence-band top, and states are counted down to −12 eV, or −17 for Pb 6s. A shell may have gaps between its marks, so its centre is a mean and needn't be a level. Weight in a distant band can pull a mark far out, and the centre too.", "The U lowers the filled states of the shell that it acts on and raises the empty ones, so these figures depend on its size.", "The shares of the highest filled and the lowest empty state are means over any states that are degenerate with them. Those within 0.3 eV can differ, since a flatter band nearby can outweigh that state.", "The rest of the states lies in shells that aren't named, such as most elements' outer s, or in no orbital, as between the atoms. Most metals' empty p shells aren't projected on, so their neighbours' counts and shares take in part of that weight.", "These states are calculated without spin–orbit coupling, which would split Pb 6p.", "The remaining notes are on the crystal's structure and ground state.", "In our tests on oxides, the gap in r²SCAN with a U missed measured ones by 0.5 eV on average, and was about as often too wide as too narrow.", "r²SCAN+U can choose the wrong magnetic order, or give one to a crystal that really has none."], "caution": "The crystal's structure or ground state is in some doubt; see the notes after the results.", "structure": {"cell": {"a": 7.692, "b": 6.221, "c": 8.684, "beta": 110.64}, "sites": [["Pb", "2e", 0.2791, 0.25, 0.7498], ["Pb", "2e", 0.6646, 0.25, 0.577], ["Mn", "2a", 0, 0, 0], ["V", "2e", 0.0357, 0.25, 0.3356], ["V", "2e", 0.4488, 0.25, 0.1736], ["O", "2e", 0.2123, 0.25, 0.0661], ["O", "2e", 0.263, 0.25, 0.4536], ["O", "2e", 0.5523, 0.25, 0.0321], ["O", "2e", 0.8348, 0.25, 0.9248], ["O", "2e", 0.916, 0.25, 0.4622], ["O", "4f", 0.0187, 0.5178, 0.7872], ["O", "4f", 0.4835, 0.5289, 0.6984], ["H", "2e", 0.7349, 0.25, 0.9731]], "relaxed_in": "r²SCAN+U (U = 1.7 eV on Mn and 1 eV on V)", "starting_structure": "a measured one from the Crystallography Open Database"}, "values": {"filled_shells": {"Pb 6s": {"electrons_per_atom": 1.9, "centre_eV": -5.84, "lower_mark_eV": -7.5, "upper_mark_eV": -1.2}, "Pb 6p": {"electrons_per_atom": 0.8, "centre_eV": -3.87, "lower_mark_eV": -5.1, "upper_mark_eV": -2.0}, "Mn 3d": {"electrons_per_atom": 4.9, "centre_eV": -3.87, "lower_mark_eV": -5.8, "upper_mark_eV": -1.2}, "V 3d": {"electrons_per_atom": 2.9, "centre_eV": -3.86, "lower_mark_eV": -5.3, "upper_mark_eV": -2.3}, "O 2p": {"electrons_per_atom": 4.9, "centre_eV": -3.13, "lower_mark_eV": -5.6, "upper_mark_eV": -1.4}, "H 1s": {"electrons_per_atom": 0.3, "centre_eV": -7.02, "lower_mark_eV": -7.8, "upper_mark_eV": -4.3}}, "shares_within_0.3_eV_of_the_valence_band_top_percent": {"O 2p": 52, "Mn 3d": 37, "V 3d": 7, "Pb 6p": 1, "the rest": 3}, "shares_within_0.3_eV_of_the_conduction_band_bottom_percent": {"Mn 3d": 49, "O 2p": 27, "V 3d": 15, "Pb 6p": 1, "the rest": 8}, "shares_of_the_highest_filled_state_percent": {"O 2p": 54, "Mn 3d": 37, "V 3d": 7, "Pb 6p": 1, "the rest": 2}, "shares_of_the_lowest_empty_state_percent": {"Mn 3d": 50, "O 2p": 23, "V 3d": 16, "Pb 6p": 2, "the rest": 9}, "other_spins_edge_below_the_valence_band_top_eV": 0.66, "other_spins_edge_above_the_conduction_band_bottom_eV": 1.27, "top_and_bottom_have_opposite_spins": false}, "ground_state": {"method": "r²SCAN+U", "program": "our DFT code", "energy_above_hull_meV_per_atom": 0, "magnetic_order": "ferromagnetic", "kind_of_order_is_decided_in_this_method": false}, "notes_on_the_results": {"notes": ["The remaining notes are on the crystal's structure and ground state.", "The magnetic order is undecided, since the lowest states are too close to rank with confidence.", "The electrons with a U may settle in several states, and this is the lowest that a search found in this cell."]}, "run_times": {"this_property": ["Our DFT code, r²SCAN+U single point with density of states (30 atoms, 48 k-points, 504-point k-mesh for the density of states, spin-polarised): 1.8 min on 16 vCPUs (AMD EPYC)."]}}